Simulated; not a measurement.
{"formula": "Mg2Sn2As3P", "space_group": "C2", "property": "second-order optical susceptibility", "method": {"name": "r²SCAN perturbation theory to third order, for the electrons at low frequency with the ions held, on the structure from r²SCAN+rVV10", "program": "The DFT code, with our own scripts for the figures over directions", "known_error": "In our tests on CdTe, ZnGeP₂, GaAs and ZnO, whose gaps in r²SCAN are under 1.5 eV, the largest entries were 1.2, 1.2, 1.35 and 3.2 times those measured with infrared light (ZnO's by Zu et al., arXiv:2304.14532), and a smaller entry was far rougher."}, "notes": ["The response has local fields but no excitons, and keeps r²SCAN's own gap, which is about 1.2 eV on its k-mesh, though a mesh can miss the band edges.", "d is half of χ⁽²⁾, in Voigt's notation with x along a, y along b and z normal to both. Symmetry, and Kleinman's at low frequency, gives the entries that aren't listed, and all change sign in the inverted crystal.", "A powder's d is Kurtz and Perry's root mean square over orientations, which ignores phase matching. The largest d is a size, without its sign.", "A direction in square brackets is a lattice vector's.", "The values leave out spin–orbit coupling.", "The remaining notes are on the crystal's structure and ground state.", "The gap in r²SCAN+rVV10 is typically 20 to 30% too narrow, by our tests."], "structure": {"cell": {"a": 13.186, "b": 6.044, "c": 6.004, "beta": 116.86}, "sites": [["Mg", "4c", 0.121, 0, 0.8629], ["Sn", "4c", 0.1242, 0.5105, 0.3777], ["As", "2a", 0, 0.2578, 0], ["As", "4c", 0.2502, 0.2579, 0.7533], ["P", "2b", 0, 0.7493, 0.5]], "relaxed_in": "r²SCAN+rVV10", "starting_structure": "a calculated one from the Open Quantum Materials Database"}, "values": {"powder_d_pm_per_V": 76.1, "largest_d_with_pump_and_harmonic_polarised_alike_pm_per_V": 107, "light_polarised_for_that_d": "along [1 2 −1]", "d_pm_per_V": {"d16": 72.1, "d23": -66.5, "d14": -57.4, "d22": -0.29}, "refractive_indices_for_light_polarised": {"along b": 2.996, "at θ = 23° from z and φ = 180° from x": 3.0, "at θ = 67° from z and φ = 0° from x": 3.114}, "miller_ratio_pm_per_V": 0.137}, "ground_state": {"method": "r²SCAN+rVV10", "program": "dft", "energy_above_hull_meV_per_atom": 2, "magnetic_order": "none"}, "notes_on_the_results": {"notes": ["Miller's ratio is the powder's d over the cube of the mean linear susceptibility. The run bounds its own numerical error at 0.01 pm/V in an entry of d."]}, "run_times": {"this_property": ["r²SCAN DFPT Raman tensors and χ⁽²⁾ with their ground state (8 atoms, 4×4×4 k-mesh, 9×9×9 k-mesh for the density and further k-points of its own for the field's response): 15 min on 16 vCPUs (AMD EPYC)."]}}